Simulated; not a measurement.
{"formula": "BiCuW2O8", "space_group": "P-1", "property": "refractive index and optical absorption", "method": {"name": "r²SCAN by independent particles, moved to HSE06's gap, without excitons, local fields, phonons or spin–orbit coupling", "program": "dft", "known_error": "In our tests on 54 crystals with direct gaps over 1.2 eV, it missed the refractive index measured below the gap by 3% on average, while Abbe numbers were about a quarter too high, and absorption near the edge was often only half the measured."}, "notes": ["If p, d or f levels of Bi and W form a band edge, spin–orbit coupling mixes them, which can brighten a weak or forbidden transition, though not one that parity forbids, and can shrink the spread between polarisations.", "The onsets share the error of HSE06's gap. In our tests on 25 oxides of early transition metals to which it gave 2 to 4 eV, HSE06 missed the measured gap, mostly an edge of absorption, by 0.4 eV on average, and was usually too wide.", "Coordinates of k are in the reciprocal axes of the conventional cell.", "The remaining notes are on the crystal's structure and ground state.", "A measured crystal that otherwise matches it is reported with a distortion to a lower symmetry, which the calculated one lacks.", "r²SCAN binds monovalent Cu in oxides too weakly against divalent Cu and the metal, by about 0.1 eV for each Cu atom in our test against measurement. So it makes Cu₂O unstable against CuO and Cu, though the real one is stable.", "r²SCAN puts Cu's and Ag's filled d levels too high, so such a compound's gap is typically 0.8 to 1.5 eV too narrow, and can close.", "With spin–orbit coupling a gap in r²SCAN is usually too narrow, so it needn't be nearer the real one than the gap without."], "caution": "Some of these results are doubtful; see the notes after them.", "structure": {"cell": {"a": 5.01, "b": 6.052, "c": 6.159, "alpha": 109.44, "beta": 92.07, "gamma": 112.5}, "sites": [["Bi", "1a", 0, 0, 0], ["Cu", "1f", 0.5, 0, 0.5], ["W", "2i", 0.2445, 0.477, 0.6669], ["O", "2i", 0.0032, 0.2539, 0.7758], ["O", "2i", 0.032, 0.6897, 0.6625], ["O", "2i", 0.4608, 0.2968, 0.5225], ["O", "2i", 0.5035, 0.2745, 0.0752]], "relaxed_in": "r²SCAN", "starting_structure": "a calculated one from the Alexandria database"}, "values": {"refractive_index_at_long_wavelengths": 2.37, "electronic_permittivity": 5.63, "refractive_index_at_589_nm": 2.56, "refractive_index_at_589_nm_by_polarisation": {"at 14° from c": 2.3, "at 13° from a": 2.59, "at 33° from b": 2.78}, "birefringence_at_long_wavelengths": 0.336, "birefringence_at_589_nm": 0.486, "abbe_number": null, "onset_of_direct_absorption_at_1_per_μm_eV": 2.56, "onset_above_band_gap_eV": 0.2, "onset_of_direct_absorption_at_10_per_μm_eV": 2.77, "direct_absorption_at_589_nm_per_μm": 0, "efficiency_of_an_ideal_solar_cell_0.5_μm_thick_by_direct_absorption_percent": 10.9}, "ground_state": {"method": "r²SCAN", "program": "dft", "energy_above_hull_meV_per_atom": 28, "magnetic_order": "none"}, "notes_on_the_results": {"notes": ["Every transition is moved up by 1.00 eV, which makes the least direct gap 2.44 eV, as in HSE06. The band gap in HSE06 is 2.36 eV, and without phonons nothing is absorbed between the two.", "The transition across r²SCAN's least direct gap, at a point near k = (−0.36, 0.44, 0.12), is weak: its Kane energy 2|p|²/m is 0.01 eV, as a mean over polarisations. The first transition at that point whose mean Kane energy is 1 eV or more lies 2.11 eV higher.", "Some polarisation reaches 1 per μm at 2.53 eV, and at 2.65 eV all of them do, a spread of 0.11 eV. The first polarisation lies at 47° from a and the last at 38° from c, 86° apart.", "Up to 9 eV, the mean ε₂, smoothed by 0.1 eV, has peaks of 4.3 at 3.3 eV and 7.0 at 6.1 eV.", "The mean index rises by 0.3228 from 656 to 486 nm, for an Abbe number of 4.9, which doesn't count, since the crystal absorbs at or near those wavelengths.", "Sunlight (AM1.5G) offers 8.0 mA/cm² above the band gap of 2.36 eV, of which a film 500 nm thick on a mirror, with no reflection at its front, absorbs 5.8 by direct transitions. With only the radiative loss of a perfect absorber with that gap, a film's efficiency would be 10.9%.", "Spin–orbit coupling, which is left out, narrows the least direct gap by 0.64 eV, and may move the onsets by as much. The absorption at 589 nm could then be much stronger. A solar cell's efficiency could be far from this one."]}, "run_times": {"this_property": ["HSE06 single point with band energies (12 atoms, 120 k-points, bands at 8 k-points): 29 s on 16 vCPUs (AMD EPYC).", "r²SCAN single point with independent-particle optics (12 atoms, 120 k-points, 60-point k-mesh for the optics, 101 bands, k·p interpolation between the k-points): 63 s on 4 vCPUs (AMD EPYC).", "r²SCAN single point with independent-particle optics (12 atoms, 120 k-points, 1 k-point for the optics, 26 empty bands): 28 s on 4 vCPUs (AMD EPYC).", "Together these used 14 vCPU-minutes."]}}